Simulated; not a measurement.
{"formula": "ScIr3Al2", "space_group": "P4/mmm", "property": "plasma frequency and Fermi velocity", "method": {"name": "r²SCAN", "program": "The DFT code and BoltzTraP2 26.3.1", "known_error": "In our tests on 28 metals, its plasma frequencies missed the measured ones by 13% in the median and were mostly too high, most of all in the magnets Fe and FeSn, at 1.7 and 2.6 times the measured."}, "notes": ["BoltzTraP2 interpolated the bands from 528 irreducible k-points. The sums over the Fermi surface are at 300 K, without spin–orbit coupling. The plasma frequency is Drude's, unscreened. All electrons are taken to have one mean free path λ, which isn't calculated. Correlations that make electrons heavier are left out."], "values": {"plasma_frequency_eV": 4.1, "rms_fermi_velocity_1e5_m_per_s": 5.57, "resistivity_times_mean_free_path_1e-16_ohm_m2": 20.2, "lowest_plasma_frequency_eV": 3.58, "highest_plasma_frequency_eV": 4.34, "resistivity_times_mean_free_path_along_best_axis_1e-16_ohm_m2": 16.9, "resistivity_times_mean_free_path_along_worst_axis_1e-16_ohm_m2": 22.4}, "structure": {"cell": {"a": 3.036, "c": 9.4}, "sites": [["Sc", "1a", 0, 0, 0], ["Ir", "1d", 0.5, 0.5, 0.5], ["Ir", "2h", 0.5, 0.5, 0.1849], ["Al", "2g", 0, 0, 0.3389]], "relaxed_in": "r²SCAN", "starting_structure": "a calculated one from the Alexandria database"}, "ground_state": {"method": "r²SCAN", "program": "dft", "energy_above_hull_meV_per_atom": 33, "magnetic_order": "none"}, "notes_on_the_results": {"notes": ["The plasma frequency is 4.34 eV in the ab plane and 3.58 along c, with a root mean square of 4.10. On their own k-mesh, these sums have 0.30 states per eV and atom at the Fermi level.", "The resistivity times λ is 22.4 × 10⁻¹⁶ Ω m² in the ab plane and 16.9 along c, with a harmonic mean of 20.2."]}, "run_times": {"this_property": ["r²SCAN single point with band energies, 4 runs (6 atoms, 486 k-points): from 11 s (bands at 98 k-points) to 20 s (bands at 320 k-points) on 4 vCPUs (AMD EPYC), summing to 61 s.", "r²SCAN single point with band energies (6 atoms, 486 k-points, bands at 528 k-points): 8 s on 16 vCPUs (AMD EPYC).", "BoltzTraP2, band interpolation and Boltzmann transport, 3 runs (6 atoms, 6 bands): from 10 s (98 irreducible k-points) to 13 s (528 irreducible k-points) on 4 vCPUs (AMD EPYC), summing to 35 s.", "Together these used 8.5 vCPU-minutes."]}}